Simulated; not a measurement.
{"formula": "Ti11Se4", "space_group": "C2/m", "property": "surface energy and work function", "of": {"face": "(0 0 1)", "terminations": ["Se, with Ti at 0.55 Å beneath it as cut", "2 Ti, with Se at 0.50 Å beneath it as cut"]}, "method": {"name": "r²SCAN on a slab", "program": "dft", "known_error": "In our r²SCAN tests on four faces of Fe and Ni, work functions were 0.25 to 1.0 eV too low, and Fe's mean surface energy matched measurement; other magnets' are untested."}, "notes": ["The slab was started in the crystal's magnetic order, and no other was tried at the face.", "The surface stress is rough: in our test on one face of a metal, it went from 0.8 to 1.9 N/m with the mesh and the thickness.", "The moments are sizes, for each element's outermost atoms, however deep those lie. Each is within a sphere whose radius is about 0.4 of its atom's shortest bond, so a change in that bond at the face changes the value by that alone.", "The cut breaks 27.3 Ti–Se (2.57 to 2.72 Å) and 15.9 Ti–Ti (3.15 to 3.41 Å) bonds per nm², for the two new faces together.", "The slab's two sides differ, so its energy and stress are their means, and any pair of numbers is in the order of the terminations.", "The slab is bare and stoichiometric. A learned potential (PET-OMat) chose its cut and starting positions, from which r²SCAN relaxed it, with its middle held. A reconstruction may have been missed, and no other thickness was tried.", "The remaining notes are on the crystal's structure and ground state.", "r²SCAN can give a metal moments that are too large, or that the real one lacks, and can choose the wrong order."], "values": {"mean_surface_energy_J_per_m2": 1.25, "work_function_eV": [4.25, 3.83], "mean_tensile_surface_stress_averaged_over_directions_N_per_m": 0.0, "outer_atoms_move_out_from_slab_middle_A": [{"Se": -0.07}, {"Ti": {"least": -0.21, "greatest": -0.07}}], "moment_within_spheres_of_topmost_atoms_μB": [{"Ti": 1.09}, {"Ti": 1.02}], "their_moment_within_spheres_in_the_crystal_μB": [{"Ti": 0.48}, {"Ti": {"least": 0.06, "greatest": 0.69}}]}, "structure": {"cell": {"a": 25.611, "b": 3.431, "c": 19.249, "beta": 117.97}, "sites": [["Ti", "2a", 0, 0, 0], ["Ti", "4i", 0.0033, 0, 0.2472], ["Ti", "4i", 0.0242, 0, 0.4335], ["Ti", "4i", 0.0839, 0, 0.935], ["Ti", "4i", 0.117, 0, 0.1963], ["Ti", "4i", 0.1173, 0, 0.7102], ["Ti", "4i", 0.1449, 0, 0.3958], ["Ti", "4i", 0.1606, 0, 0.5822], ["Ti", "4i", 0.1996, 0, 0.0991], ["Ti", "4i", 0.2117, 0, 0.93], ["Ti", "4i", 0.271, 0, 0.4652], ["Ti", "4i", 0.2779, 0, 0.2934], ["Ti", "4i", 0.2896, 0, 0.6554], ["Ti", "4i", 0.4026, 0, 0.1668], ["Ti", "4i", 0.4029, 0, 0.9374], ["Ti", "4i", 0.4319, 0, 0.4284], ["Ti", "4i", 0.4883, 0, 0.8745], ["Se", "4i", 0.304, 0, 0.8002], ["Se", "4i", 0.3097, 0, 0.1849], ["Se", "4i", 0.3309, 0, 0.0101], ["Se", "4i", 0.3904, 0, 0.5321], ["Se", "4i", 0.4098, 0, 0.7203], ["Se", "4i", 0.4694, 0, 0.321]], "relaxed_in": "r²SCAN", "starting_structure": "a calculated one from the Materials Project", "slab": {"atoms": 90, "thickness_A": 17.0, "surface_cell": {"a": 6.86, "b": 12.92, "gamma": 97.6}}}, "ground_state": {"method": "r²SCAN", "program": "dft", "energy_above_hull_meV_per_atom": 1, "magnetic_order": "antiferromagnetic"}, "notes_on_the_results": {"notes": ["Another cut of this face gives 1.28 J/m², as the mean of its two sides."]}, "run_times": {"this_property": ["The learned potential PET-OMat, first guess at the structure, which DFT may not use (90 atoms): 12 s on 4 vCPUs (Intel Xeon).", "The learned potential PET-OMat, screening and relaxations of candidate slabs, 3 runs (at most 96 atoms): from 1.7 min (1 face) to 3.0 min (3 faces) on 16 vCPUs (AMD EPYC), summing to 6.5 min.", "r²SCAN relaxation in a fixed cell (90 atoms, 18 k-points, spin-polarised, cell with vacuum, 6 steps): 9.6 min on 32 vCPUs (AMD EPYC).", "r²SCAN relaxation in a fixed cell (90 atoms, 18 k-points, spin-polarised, cell with vacuum, 11 steps): 71 s on one H100 GPU.", "r²SCAN single point, 3 runs (90 atoms, spin-polarised): from 23 s (160 k-points) to 40 s (40 k-points, cell with vacuum) on one H100 GPU, summing to 92 s.", "r²SCAN single point, 2 runs (90 atoms, spin-polarised): 13 min (40 k-points, cell with vacuum) and 13 min (144 k-points) on 32 vCPUs.", "r²SCAN relaxation in a fixed cell, 2 runs (90 atoms, spin-polarised, cell with vacuum): 12 min (18 k-points, 9 steps) and 16 min (12 k-points, 11 steps) on 32 vCPUs (AMD EPYC).", "r²SCAN single point, 2 runs (90 atoms, spin-polarised, cell with vacuum): 12 min (24 k-points) and 19 min (32 k-points) on 16 vCPUs (AMD EPYC).", "r²SCAN relaxation in a fixed cell, with its SCF unconverged, 2 runs (90 atoms, 18 k-points, spin-polarised, cell with vacuum): 2.2 to 4.9 h each on 32 vCPUs.", "r²SCAN relaxation in a fixed cell, out of memory (90 atoms, 18 k-points, spin-polarised, cell with vacuum): 13 s on 32 vCPUs (AMD EPYC).", "Together these used 270 vCPU-hours and 2.7 min of an H100.", "These runs were for 5 cuts of its faces together."]}}